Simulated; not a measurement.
{"formula": "Sc4Pd3Zn", "space_group": "P4/mmm", "property": "surface energy and work function", "of": {"face": "(1 0 0)", "terminations": ["half a plane of Sc, with Pd3Zn at 1.67 Å beneath it as cut", "half a plane of Sc, with Pd3Zn at 1.67 Å beneath it as cut"]}, "method": {"name": "r²SCAN on a slab", "program": "dft", "known_error": "In our r²SCAN tests, work functions were 0.2 eV too low on average and up to 0.7 (37 faces of 16 crystals), and five elements' mean surface energies within 21% of measurement; compounds' are untested."}, "notes": ["The surface stress is rough: in our test on one face of a metal, it went from 0.8 to 1.9 N/m with the mesh and the thickness.", "The cut leaves half of one plane on each side, and a face that ends in a whole plane can have very different values.", "The cut breaks 27.8 Sc–Pd (2.85 to 2.86 Å), 13.9 Sc–Sc (3.22 to 3.33 Å), 9.3 Sc–Zn (2.88 Å), 7.0 Pd–Pd (3.33 Å) and 2.3 Zn–Zn (3.33 Å) bonds per nm², for the two new faces together.", "The slab's two sides end in the same planes, but their atoms may lie differently, so its energy and stress are their means, and any pair of numbers has one for each.", "The slab is bare and stoichiometric. A learned potential (PET-OMat) chose its cut and starting positions, from which r²SCAN relaxed it, with its middle held. A reconstruction may have been missed, and no other thickness was tried."], "values": {"mean_surface_energy_J_per_m2": 1.77, "work_function_eV": [3.24, 3.12], "mean_tensile_surface_stress_averaged_over_directions_N_per_m": 0.8, "outer_atoms_move_out_from_slab_middle_A": [{"Sc": -0.17}, {"Sc": -0.2}]}, "structure": {"cell": {"a": 3.334, "c": 12.938}, "sites": [["Sc", "2g", 0, 0, 0.1242], ["Sc", "2g", 0, 0, 0.3728], ["Pd", "1c", 0.5, 0.5, 0], ["Pd", "2h", 0.5, 0.5, 0.2488], ["Zn", "1d", 0.5, 0.5, 0.5]], "relaxed_in": "r²SCAN", "starting_structure": "a calculated one from the Alexandria database", "slab": {"atoms": 32, "thickness_A": 13.3, "surface_cell": {"a": 3.33, "b": 12.94, "gamma": 90.0}}}, "ground_state": {"method": "r²SCAN", "program": "dft", "energy_above_hull_meV_per_atom": 1, "magnetic_order": "none"}, "notes_on_the_results": {"notes": ["Another cut of this face gives 1.68 J/m², as the mean of its two sides."]}, "run_times": {"this_property": ["The learned potential PET-OMat, first guess at the structure, which DFT may not use (8 atoms): 13 s on 4 vCPUs (AMD EPYC).", "The learned potential PET-OMat, screening and relaxations of candidate slabs, 3 runs (at most 112 atoms): from 29 s (1 face) to 4.2 min (15 faces) on 16 vCPUs (AMD EPYC), summing to 5.5 min.", "r²SCAN relaxation in a fixed cell, 3 runs (cell with vacuum): from 56 s (40 atoms, 22 k-points, 4 steps) to 98 s (32 atoms, 33 k-points, 4 steps) on 16 vCPUs (Intel Xeon), summing to 3.5 min.", "r²SCAN relaxation in a fixed cell, 2 runs (8 atoms, 121 k-points, cell with vacuum, 4 steps): 48 to 49 s each on 4 vCPUs (Intel Xeon).", "r²SCAN single point, 4 runs: from 87 s (8 atoms, 1,428 k-points) to 2.4 min (32 atoms, 85 k-points, cell with vacuum) on 16 vCPUs (Intel Xeon), summing to 7.8 min.", "r²SCAN single point, 4 runs (8 atoms): from 61 s (289 k-points, cell with vacuum) to 1.9 min (1,700 k-points) on 4 vCPUs (Intel Xeon), summing to 5.2 min.", "Together these used 5.0 vCPU-hours.", "These runs were for 5 cuts of its faces together."]}}